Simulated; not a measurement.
{"formula": "Dy2GeO5", "space_group": "C2/c", "property": "electric field gradients and quadrupole couplings", "method": {"name": "r²SCAN", "program": "our DFT code", "known_error": "In our tests on 74 crystals, 83 quadrupole couplings of various elements lay typically 10% from the measured ones, and within 25% four times in five, though small ones can be far off."}, "notes": ["The gradients are for atoms at rest. Vzz is the tensor's principal value of largest size. A coupling is the size of eQVzz/h, for the isotope's tabulated quadrupole moment Q (Stone, IAEA, INDC(NDS)-0833, 2021). A site's number counts its element's sites in the structure's order.", "Any hyperfine field from the 4f moments of Dy is left out.", "The remaining notes are on the crystal's structure and ground state.", "Dy is calculated as trivalent, with its 4f electrons held in the core, so their moment and levels are left out. Its PAW file is pslibrary's, regenerated with an added f projector that was set by agreement with VASP.", "The gap in r²SCAN is usually too narrow, but the 4f levels that are left out, above all Pr's and Tb's, can really lie inside a wide gap, and make the real one narrower still."], "caution": "Some of these results are doubtful; see the notes after them.", "structure": {"cell": {"a": 14.886, "b": 6.802, "c": 10.418, "beta": 121.99}, "sites": [["Dy", "8f", 0.0347, 0.2422, 0.4628], ["Dy", "8f", 0.1367, 0.1324, 0.8354], ["Ge", "8f", 0.1848, 0.405, 0.3101], ["O", "8f", 0.0177, 0.0983, 0.8987], ["O", "8f", 0.0831, 0.5015, 0.1376], ["O", "8f", 0.1155, 0.2001, 0.32], ["O", "8f", 0.1965, 0.1537, 0.6742], ["O", "8f", 0.2042, 0.4292, 0.9505]], "relaxed_in": "r²SCAN", "starting_structure": "a calculated one from the Materials Project"}, "values": {"sites": {"Dy1": {"Vzz_1e21_V_per_m2": null}, "Dy2": {"Vzz_1e21_V_per_m2": null}, "Ge": {"Vzz_1e21_V_per_m2": 4.22, "asymmetry": 0.97, "isotope": "73Ge", "quadrupole_coupling_size_MHz": 20.0, "highest_NQR_line_MHz": 3.07}, "O1": {"Vzz_1e21_V_per_m2": -1.05, "asymmetry": 0.82, "Vzz_axis": "at 15° to its shortest bond (to Dy)", "isotope": "17O", "quadrupole_coupling_size_MHz": 0.648, "highest_NQR_line_MHz": 0.176}, "O2": {"Vzz_1e21_V_per_m2": 7.83, "asymmetry": 0.25, "Vzz_axis": "towards a neighbouring Ge", "isotope": "17O", "quadrupole_coupling_size_MHz": 4.85, "highest_NQR_line_MHz": 1.44}, "O3": {"Vzz_1e21_V_per_m2": 6.93, "asymmetry": 0.21, "Vzz_axis": "towards a neighbouring Ge", "isotope": "17O", "quadrupole_coupling_size_MHz": 4.29, "highest_NQR_line_MHz": 1.28}, "O4": {"Vzz_1e21_V_per_m2": 9.19, "asymmetry": 0.21, "Vzz_axis": "towards a neighbouring Ge", "isotope": "17O", "quadrupole_coupling_size_MHz": 5.69, "highest_NQR_line_MHz": 1.69}, "O5": {"Vzz_1e21_V_per_m2": 7.71, "asymmetry": 0.03, "Vzz_axis": "towards a neighbouring Ge", "isotope": "17O", "quadrupole_coupling_size_MHz": 4.77, "highest_NQR_line_MHz": 1.43}}}, "ground_state": {"method": "r²SCAN", "program": "our DFT code", "energy_above_hull_meV_per_atom": 2, "magnetic_order_without_4f_moments": "none"}, "notes_on_the_results": {"notes": ["In 10²¹ V/m², Vzz comes out as +17.5 (asymmetry 0.39) at Dy1 and +18.7 (asymmetry 0.86) at Dy2. That isn't given as a value, since the 4f electrons are frozen as a round shell, which leaves out their own gradient.", "By Löwdin's projections, O2's p orbital along the axis of Vzz holds 1.55 electrons, and the two across it 1.75 each on average; O4's p orbital along the axis of Vzz holds 1.53 electrons, and the two across it 1.76 each on average; O5's p orbital along the axis of Vzz holds 1.56 electrons, and the two across it 1.75 each on average. These counts move charge from anions to cations, so they compare only between sites with like neighbours, and to about 0.03 electron. In our tests such counts followed large changes of a gradient, but not always those of about 10%.", "Where the asymmetry is near 1, Vzz's sign and axis say little."]}, "run_times": {"this_property": ["Our DFT code, r²SCAN single point with electric field gradients (32 atoms, 100 k-points): 16 s on 16 vCPUs (AMD EPYC).", "Our DFT code, r²SCAN single point (32 atoms, 100 k-points): 27 s on 16 vCPUs (AMD EPYC).", "Together these used 11 vCPU-minutes."]}}